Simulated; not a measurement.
{"formula": "RbNbO(P2O7)", "space_group": "P2_1/c", "property": "refractive index and optical absorption", "method": {"name": "r²SCAN by independent particles, moved to HSE06's gap, without excitons, local fields, phonons or spin–orbit coupling", "program": "dft", "known_error": "In our tests on 54 crystals with direct gaps over 1.2 eV, it missed the refractive index measured below the gap by 3% on average, while Abbe numbers were about a quarter too high, and absorption near the edge was often only half the measured."}, "notes": ["The onsets share the error of HSE06's gap. In our tests on 35 oxides of early transition metals to which it gave over 4 eV, HSE06's gap was always wider than the measured one, mostly an edge of absorption, by 1.0 eV on average.", "The remaining notes are on the crystal's structure and ground state.", "A real form can lie above another if it is made at high pressure or temperature. DFT can also misrank two forms, as r²SCAN puts rutile above anatase, and hcp Co above bcc.", "In a wide-gap oxide of Ti, V, Nb, Ta, Mo or W, the gap in r²SCAN is typically 0 to 15% below the measured edge of absorption, by our tests."], "caution": "The crystal's structure or ground state is in some doubt; see the notes after the results.", "values": {"refractive_index_at_long_wavelengths": 1.66, "electronic_permittivity": 2.76, "refractive_index_at_589_nm": 1.68, "refractive_index_at_589_nm_by_polarisation": {"along b": 1.66, "at 11° from a": 1.68, "at 12° from c": 1.71}, "birefringence_at_long_wavelengths": 0.054, "birefringence_at_589_nm": 0.055, "abbe_number": 41, "onset_of_direct_absorption_at_1_per_μm_eV": 5.14, "onset_above_band_gap_eV": 0.01, "onset_of_direct_absorption_at_10_per_μm_eV": 5.21, "direct_absorption_at_589_nm_per_μm": 0, "efficiency_of_an_ideal_solar_cell_0.5_μm_thick_by_direct_absorption_percent": 0.0}, "structure": {"cell": {"a": 5.206, "b": 12.035, "c": 13.001, "beta": 113.3}, "sites": [["Rb", "4e", 0.1999, 0.1279, 0.4585], ["Nb", "4e", 0.4188, 0.1119, 0.1756], ["P", "4e", 0.0964, 0.7009, 0.8368], ["P", "4e", 0.1186, 0.0688, 0.87], ["O", "4e", 0.0731, 0.1794, 0.7959], ["O", "4e", 0.0819, 0.2108, 0.1369], ["O", "4e", 0.1354, 0.5975, 0.9025], ["O", "4e", 0.172, 0.5231, 0.6526], ["O", "4e", 0.2779, 0.1069, 0.9871], ["O", "4e", 0.2725, 0.513, 0.3249], ["O", "4e", 0.3713, 0.7454, 0.346], ["O", "4e", 0.465, 0.621, 0.1809]], "relaxed_in": "r²SCAN", "starting_structure": "a calculated one from the Materials Project"}, "ground_state": {"method": "r²SCAN", "program": "dft", "energy_above_hull_meV_per_atom": 14, "magnetic_order": "none"}, "notes_on_the_results": {"notes": ["Every transition is moved up by 1.23 eV, which makes the least direct gap 5.13 eV, as in HSE06. That is also its band gap.", "The transition across r²SCAN's least direct gap, at Γ, is weak: its Kane energy 2|p|²/m is 0.06 eV, as a mean over polarisations. That is summed over the 4 transitions within about 0.03 eV of the lowest. The first transition at that point whose mean Kane energy is 1 eV or more lies 0.08 eV higher. But absorption is strong just above that gap, so the transition across the least direct gap doesn't describe the edge.", "Some polarisation reaches 1 per μm at 5.13 eV, and at 5.59 eV all of them do, a spread of 0.47 eV. The first polarisation lies at 7° from a and the last perpendicular to the ab plane, 81° apart.", "Up to 12 eV, the mean ε₂, smoothed by 0.1 eV, has 5 peaks, of which the lowest in energy and the most prominent are 1.3 at 5.8 eV, 2.9 at 7.1 eV, 1.9 at 8.0 eV and 1.5 at 8.6 eV.", "The remaining notes are on the crystal's structure and ground state.", "The crystal lies 14 meV per atom above another structure of this formula, one from OQMD in space group C2/m."]}, "run_times": {"this_property": ["HSE06 single point with band energies (48 atoms, 8 k-points, bands at 4 k-points): 29 s on 32 vCPUs (AMD EPYC).", "r²SCAN single point with independent-particle optics (48 atoms, 24 k-points, 12-point k-mesh for the optics, 334 bands, k·p interpolation between the k-points): 62 s on 16 vCPUs (AMD EPYC).", "r²SCAN single point with independent-particle optics (48 atoms, 24 k-points, 1 k-point for the optics, 106 empty bands): 39 s on 16 vCPUs (AMD EPYC).", "Together these used 42 vCPU-minutes."]}}